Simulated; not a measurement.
{"formula": "WO2(TeO3)", "space_group": "Cc", "property": "orbital make-up of the electronic states", "method": {"name": "r²SCAN, with Löwdin's projections of the states", "program": "our DFT code", "known_error": "In our tests on 61 crystals, our DFT code and VASP agreed within 0.05 eV on a centre and 1 point on a share nine times in ten, but another choice of orbitals often changes a share by 10 to 60% of itself, and typically moves a centre by 0.1 eV, or by 0.3 for an early metal's d and 0.7 for a metal's p."}, "notes": ["Our DFT code projects the states on free atoms' orbitals, made orthogonal by Löwdin's method, and our own script averages over energy, so counts and shares are approximate.", "A shell's centre is the mean energy of the middle 80% of its filled states, over all its element's atoms, and its marks are the means around their 10% and 90% points. Its count includes its share of the bonds, so a formally empty shell has one too.", "What a shell has below the lowest energy that is counted, as in the 2s bands of N, O and F, is left out, so its count can be short.", "Energies are from the valence-band top, and states are counted down to −12 eV, or −17 for Te 5s. A shell may have gaps between its marks, so its centre is a mean and needn't be a level. Weight in a distant band can pull a mark far out, and the centre too.", "The shares of the highest filled and the lowest empty state are means over any states that are degenerate with them. Those within 0.3 eV can differ, since a flatter band nearby can outweigh that state.", "The rest of the states lies in shells that aren't named, such as most elements' outer s, or in no orbital, as between the atoms. Most metals' empty p shells aren't projected on, so their neighbours' counts and shares take in part of that weight.", "These states are calculated without spin–orbit coupling, which would split Te 5p and W 5d.", "The remaining notes are on the crystal's structure and ground state.", "The gap in r²SCAN is typically 20 to 30% too narrow, by our tests."], "values": {"filled_shells": {"W 5d": {"electrons_per_atom": 3.1, "centre_eV": -4.48, "lower_mark_eV": -6.6, "upper_mark_eV": -2.3}, "Te 5s": {"electrons_per_atom": 1.4, "centre_eV": -7.73, "lower_mark_eV": -10.4, "upper_mark_eV": -0.6}, "Te 5p": {"electrons_per_atom": 1.7, "centre_eV": -4.52, "lower_mark_eV": -6.5, "upper_mark_eV": -1.2}, "O 2p": {"electrons_per_atom": 4.9, "centre_eV": -2.83, "lower_mark_eV": -6.1, "upper_mark_eV": -0.8}}, "shares_within_0.3_eV_of_the_valence_band_top_percent": {"O 2p": 78, "Te 5s": 10, "Te 5p": 7, "W 5d": 3, "the rest": 3}, "shares_within_0.3_eV_of_the_conduction_band_bottom_percent": {"W 5d": 67, "O 2p": 24, "Te 5p": 5, "the rest": 4}, "shares_of_the_highest_filled_state_percent": {"O 2p": 75, "Te 5s": 11, "Te 5p": 11, "W 5d": 1, "the rest": 3}, "shares_of_the_lowest_empty_state_percent": {"W 5d": 69, "O 2p": 20, "Te 5p": 7, "the rest": 4}}, "structure": {"cell": {"a": 8.432, "b": 6.628, "c": 7.568, "beta": 110.94}, "sites": [["W", "4a", 0, 0.0067, 0], ["Te", "4a", 0.0165, 0.4672, 0.7432], ["O", "4a", 0.0249, 0.2836, 0.5506], ["O", "4a", 0.2176, 0.0424, 0.0532], ["O", "4a", 0.2494, 0.446, 0.8841], ["O", "4a", 0.4468, 0.2216, 0.3912], ["O", "4a", 0.4859, 0.4298, 0.7228]], "relaxed_in": "r²SCAN", "starting_structure": "a calculated one from the Alexandria database"}, "ground_state": {"method": "r²SCAN", "program": "our DFT code", "energy_above_hull_meV_per_atom": 47, "magnetic_order": "none"}, "run_times": {"this_property": ["Our DFT code, r²SCAN single point with density of states (14 atoms, 100 k-points, 968-point k-mesh for the density of states): 43 s on 16 vCPUs (AMD EPYC)."]}}